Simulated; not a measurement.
{"step": "TiCl4* + SiH3* → TiCl3* + SiH3Cl*", "face": "C54-TiSi₂(111)", "about": "Part of a network of reactions for the thermal atomic layer deposition of TiSi2 on itself. The slab was cut from the crystal at rev-vdW-DF2's lattice (a = 4.805, b = 8.267, c = 8.541 Å), and is 6.9 Å thick, with its lowest 42% of atoms held and Si outermost. In rev-vdW-DF2 it had the lowest surface energy of 26 endings of 9 low-index faces that aren't polar, each in its smallest cell, at chemical potentials midway between those of the film's equilibria with its two neighbouring solids. In rev-vdW-DF2's tests of this slab with Cl, CO and an adatom, a finer k-mesh than the energies' moved an energy of adsorption by up to 0.01 eV (1.1%), a wider cell (where the site was the same) by 0.006 eV (0.5%), and more held layers by 0.04 eV (3.5%), where the percentages are of those energies' mean size. The film is taken to be this form of the crystal, though it may grow in another, or be amorphous.", "method": "Plane-wave PAW DFT in our DFT code. rev-vdW-DF2 made the structures and vibrations, from starts that learned potentials proposed, and r²SCAN+rVV10, optB88-vdW and RPBE are single points on those structures. optB88-vdW is close kin to rev-vdW-DF2, so their agreement shows little, and RPBE has no dispersion, so it binds large fragments too weakly. A star marks what is adsorbed. Each fragment is alone in its cell on a clean face, where a film that grows is crowded and rough. Energies are electronic, with no zero-point energy unless they say so. The slab is Ti24Si48, with its lowest 30 atoms held, in a cell of 1.36 nm² by 25 Å, with a dipole correction. Its k-mesh is 2×2 shifted for structures and 3×3 for energies, which are extrapolated from a Gaussian smearing of 0.2 eV. Each energy had a search for lower electronic states. rev-vdW-DF2's also tested for a magnet, and the other methods have spin only where it found one. Wavenumbers are with the slab held still, so by the reduced mass the stretch of a bond to one of its atoms is too low, by up to about half where that atom is much the lighter. Reactants and products are each at their lowest found, and apart, from runs that aren't among those timed here. For a metal complex that any cycle doses, a whole silane, H2, O2, O3 and N2O, that is only among the forms in which it lands from the gas. Atoms count as bonded within 1.22 times the sum of their covalent radii plus 0.1 Å, and hollows of different stacking aren't told apart.", "search": "The learned potential PET-MAD began 18 scans and 40 guesses with the bonds half made, and refined the lowest, which it also tried at 24 other places. Another learned potential climbed from 32 copies of the lowest tops. DFT tried 3 of the lowest paths, and a lower one may exist. Moves between sites and conformers are taken to be faster than the step. One calculator jumped between all these structures, which is the likely cause of any warning on its trajectory's energy.", "known_errors": ["Against 15 barriers of small molecules on Ru, Rh, Ir and NiAl, derived from measurements (three are those of functionals that match molecular beams, one of them RPBE), the mean absolute error was 0.41 eV (46% of the mean size) in rev-vdW-DF2, 0.50 (55%) in r²SCAN+rVV10, 0.35 (39%) in optB88-vdW and 0.16 (18%) in RPBE. On average rev-vdW-DF2 put the 7 from the gas 0.56 eV (77%) too low, the 5 splittings on the surface 0.29 eV (31%) too low and the 3 recombinations 0.28 eV (22%) too high. In rev-vdW-DF2, 29 differences between them of over 0.2 eV (0.87 on average) were 58% off, and 86% had the right sign. So rev-vdW-DF2 missed our pass mark (0.2 eV and 25%, with differences under 50% off and 85% right in sign). RPBE met it. Trends between faces are barely tested. No measured case had a halogen, a precursor or a large ligand, or was on Mo or a silicide.", "In all 26 whole reactions that were checked against tabulated enthalpies (of metal halides, carbonyls and RuO₄), all four methods put the way from the gaseous precursor to the film too far uphill, by a mean 1.6 to 1.9 eV a molecule (47% to 57% of the mean size). Their spread doesn't show this error, and how it's shared among the steps is unknown.", "A random 162 steps were searched again on PET-MAD alone, about three times as hard and from another seed. In rev-vdW-DF2 its top was over 0.1 eV lower (about 14% of a typical barrier) in 24, and that much higher in 11. Only 10 of the lower ones were converged saddles that lead to the products, and those were at most 0.5 eV lower.", "As a test of the program alone, VASP made r²SCAN+rVV10 single points on the same structures for 1099 steps of smaller fragments without spin. Its barriers differed from our DFT code's by a mean 0.004 eV (0.6% of their mean size), and by at most 0.03."], "outcome": "The top is a saddle that was converged on DFT's forces, with a negative curvature along its mode. DFT relaxations from its two sides gave the structures before and after it. Those could stop at 0.05 eV/Å, so either may be a shelf and no true minimum.", "top_above_the_reactants_eV": {"rev-vdW-DF2": 0.4, "r²SCAN+rVV10": 0.39, "optB88-vdW": 0.43, "RPBE": 0.3, "range": "0.13 eV, 34% of their mean size (0.04 eV without RPBE)"}, "reaction_energy_eV": {"rev-vdW-DF2": 0.31, "r²SCAN+rVV10": 0.33, "optB88-vdW": 0.16, "RPBE": -0.29, "range": "0.62 eV, 228% of their mean size (0.17 eV without RPBE)", "signs": "differ, but only by RPBE's"}, "rates": {"about": "By transition-state theory, at kT/h over the highest in free energy of the top and the two sides, with no tunnelling, diffusion or count of equivalent paths. Where two fragments meet, a constant is per site, and is to be multiplied by both coverages. The adsorbate's atoms vibrate harmonically on a rigid slab, with imaginary modes and those under 50 cm⁻¹ raised to that, which understates the entropy of what is loosely bound.", "°C": [200, 300, 400], "forward": {"rev-vdW-DF2_zero_point_change_to_the_top_eV": -0.02, "rev-vdW-DF2_prefactor_over_the_top_at_300_°C_per_s": "7.5e+11", "log10_rate_constant_per_s": {"rev-vdW-DF2": [7.9, 8.6, 9.1], "r²SCAN+rVV10": [8.0, 8.7, 9.1], "optB88-vdW": [7.6, 8.3, 8.8], "RPBE": [8.9, 9.4, 9.8], "range": [1.3, 1.1, 1.0], "range_without_RPBE": [0.4, 0.4, 0.3]}}, "backward": {"rev-vdW-DF2_zero_point_change_to_the_top_eV": -0.05, "rev-vdW-DF2_prefactor_over_the_top_at_300_°C_per_s": "6.3e+09", "log10_rate_constant_per_s": {"rev-vdW-DF2": [9.4, 9.5, 9.5], "r²SCAN+rVV10": [9.8, 9.7, 9.7], "optB88-vdW": [7.5, 7.9, 8.2], "RPBE": [4.1, 5.0, 5.7], "range": [5.7, 4.7, 4.0], "range_without_RPBE": [2.3, 1.8, 1.5]}}}, "in_rev-vdW-DF2": {"apart": {"TiCl4*": "Ti to 2 Si and 1 Ti; Cl to 1 Ti (×2)", "SiH3*": "Si to 1 Si and 1 Ti; H to 1 Ti", "TiCl3*": "Ti to 2 Si and 1 Ti", "SiH3Cl*": "no bond to the slab"}, "along_the_path": {"before": {"eV_against_the_top_on_the_structures_mesh": -0.27, "parting_Ti1–Cl4_Å": 2.29, "forming_Cl4–Si6_Å": 3.34, "bonded": "Ti to 2 Si and 1 Ti; Cl to 1 Ti (×2); Si to 1 Si and 1 Ti; H to 1 Si"}, "top": {"eV_against_the_top_on_the_structures_mesh": 0.0, "parting_Ti1–Cl4_Å": 3.21, "forming_Cl4–Si6_Å": 2.82, "bonded": "Ti to 2 Si; Cl to 1 Ti (×2); Cl to 1 Si; Si to 1 Si and 1 Ti; H to 1 Si"}, "after": {"eV_against_the_top_on_the_structures_mesh": -0.27, "parting_Ti1–Cl4_Å": 4.3, "forming_Cl4–Si6_Å": 2.31, "bonded": "Ti to 2 Si; Cl to 1 Ti; Cl to 1 Si; Si to 2 Si and 1 Ti; H to 1 Si"}}, "at_the_top": {"bonds_to_the_slab_Å": {"Ti1–Si(s)": [2.53, 2.59], "Cl3–Ti(s)": [2.59], "Cl4–Si(s)": [2.28], "Cl5–Ti(s)": [2.77], "Si6–Si(s)": [2.46], "Si6–Ti(s)": [2.59], "H9–Si(s)": [1.63]}, "own_bonds_Å": {"Ti1–Cl2": 2.23, "Ti1–Cl3": 2.41, "Ti1–Cl5": 2.3, "Si6–H7": 1.5, "Si6–H8": 1.5, "Si6–H9": 1.84}, "bader_charge_e": -1.31, "bader_charges_e": {"Ti1": 1.59, "Cl2": -0.54, "Cl3": -0.63, "Cl4": -0.7, "Cl5": -0.61, "Si6": 1.47, "H7": -0.62, "H8": -0.61, "H9": -0.66}, "work_function_eV": {"clean": 4.68, "with_it": 5.09}, "d_band_centre_of_the_bonded_atoms_when_clean_eV": 1.13, "largest_move_of_a_slab_atom_Å": 0.52, "wavenumbers_cm-1": "64i 42 64 73 87 94 109 119 133 156 170 182 204 222 263 272 344 403 440 455 563 728 865 905 1523 2106 2129", "structure_Å": "Ti1 0.00 0.00 1.61; Cl2 1.25 1.07 3.12; Cl3 -1.78 1.62 1.73; Cl4 -2.91 -1.25 2.17; Cl5 0.56 -2.21 1.91; Si6 -5.09 -2.92 1.54; H7 -4.21 -3.93 2.21; H8 -5.80 -2.11 2.58; H9 -6.38 -4.21 1.72; Si(s) -0.29 0.03 -0.90; Si(s) 2.07 0.03 0.04; Ti(s) -2.33 1.51 -0.80; Si(s) -3.76 -0.51 0.19; Ti(s) 0.79 -2.27 -0.85; Ti(s) -5.21 -2.31 -0.98; Si(s) -6.73 -4.08 0.13"}}, "notes": ["SiH3Cl* is taken as it lands from the gas, with no full bond from its Si to the slab. A form with one may be much lower, and may be the one in which it lands on another face.", "Past the top further bonds part, to give TiCl3* + SiH2Cl* + H*, so the path doesn't end at the equation's products, and any backward rate follows only from detailed balance."], "doubts": ["Some of these results are doubtful; see the notes after them."], "notes_on_the_results": {"doubts": ["SiH3Cl* has a pose 0.24 eV lower in rev-vdW-DF2 that counts as broken, though its Si–H distance is only 1.93 Å, so its energy depends on where a bond is taken to end."]}, "run_times": ["a search for a fragment's poses with the learned potential PET-MAD (77 atoms): 620 s on 16 vCPUs (AMD EPYC).", "a search for a step's saddles with the learned potential PET-MAD (81 atoms): 2,306 s on 16 vCPUs (AMD EPYC).", "rev-vdW-DF2 search for a saddle and its ends in our DFT code, with the learned potential PET-MAD choosing the steps (81 atoms): 1,759 s on 16 vCPUs (AMD EPYC).", "rev-vdW-DF2 relaxation of a slab in our DFT code (72 atoms): 25 s on 16 vCPUs (AMD EPYC).", "rev-vdW-DF2 single point on a slab in our DFT code, with a search for lower electronic states, 3 runs (72 to 81 atoms): 14 to 354 s each on 16 vCPUs (AMD EPYC).", "r²SCAN+rVV10 single point on a slab in our DFT code, with a search for lower electronic states, 2 runs (72 to 81 atoms): 85 to 145 s each on 16 vCPUs (AMD EPYC).", "optB88-vdW single point on a slab in our DFT code, with a search for lower electronic states, 2 runs (72 to 81 atoms): 27 to 52 s each on 16 vCPUs (AMD EPYC).", "RPBE single point on a slab in our DFT code, with a search for lower electronic states, 2 runs (72 to 81 atoms): 19 to 49 s each on 16 vCPUs (AMD EPYC).", "searches for saddles and their ends with a learned potential, and not DFT (81 atoms): 25 s on one shared H100.", "rev-vdW-DF2 force constants of an adsorbate by finite differences in our DFT code, 2 runs (81 atoms): 260 to 432 s each on 16 vCPUs (AMD EPYC)."]}